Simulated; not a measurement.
{"formula": "K3PaGe2Te6", "space_group": "C2/m", "property": "spin–orbit splittings at the band edges", "method": {"name": "r²SCAN with spin–orbit coupling", "program": "dft", "known_error": "In our tests on 11 semiconductors with no atom heavier than tellurium, r²SCAN's split-off energies were typically 5% under the measured ones (in Carrier and Wei, arXiv:cond-mat/0403409), while its gaps are usually too narrow, and its spin splittings have had only one test against measurement (Sakano et al., arXiv:1205.3005)."}, "notes": ["The bands, and so the gap, were made self-consistent with spin–orbit coupling, with no atom moved.", "The crystal has an inversion, which with time reversal keeps every level twofold, so no band's spins are split.", "Coordinates of k are in the reciprocal axes of the conventional cell.", "The remaining notes are on the crystal's structure and ground state.", "Few compounds of Pa have been made, so a missing competing phase is likelier than usual.", "Without spin–orbit coupling, a narrow gap in r²SCAN+rVV10 of a compound of Sb, Te, Hg or Tl can be too wide as well as too narrow.", "With spin–orbit coupling a gap in r²SCAN+rVV10 is usually too narrow, so it needn't be nearer the real one than the gap without."], "values": {"r²SCAN_gap_without_the_coupling_eV": 1.18, "r²SCAN_gap_with_the_coupling_eV": 1.0, "valence_top_at": "near k = (0.04, 0, 0.21)", "conduction_bottom_at": "near k = (0.67, 0, −0.17)", "valence_spin_splitting_meV": 0, "valence_spin_splitting_coefficient_α_eV_Å": 0, "conduction_spin_splitting_meV": 0, "conduction_spin_splitting_coefficient_α_eV_Å": 0}, "structure": {"cell": {"a": 7.675, "b": 13.291, "c": 8.369, "beta": 107.77}, "sites": [["K", "2a", 0, 0, 0], ["K", "4g", 0, 0.3314, 0], ["Pa", "2d", 0, 0.5, 0.5], ["Ge", "4h", 0, 0.1663, 0.5], ["Te", "4i", 0.2354, 0, 0.7016], ["Te", "8j", 0.2329, 0.334, 0.7011]], "relaxed_in": "r²SCAN+rVV10", "starting_structure": "a calculated one from the Alexandria database"}, "ground_state": {"method": "r²SCAN+rVV10", "program": "dft", "energy_above_hull_meV_per_atom": 20, "magnetic_order": "none"}, "notes_on_the_results": {"notes": ["Without the coupling, the conduction edge at the zone-boundary point k = (0, 1, 0.5) has three levels within 156 meV. With it, the second pair of levels there lies 233 meV higher than the first, and the third 337 meV higher. The closest fit to one threefold level has a split-off energy of 263 meV. That doesn't count as a value, since they may be unrelated f levels of Pa.", "Without the coupling, the valence edge isn't a threefold level that lies clear of the other bands, so it gets no split-off energy."]}, "run_times": {"this_property": ["r²SCAN single point, 2 runs (12 atoms): 11 s (3×3×3 k-mesh) and 27 s (100 k-points) on 4 vCPUs (AMD EPYC).", "r²SCAN single point with band energies, 2 runs (12 atoms, 3×3×3 k-mesh): 9 s (bands at 50 k-points) and 13 s (bands at 74 k-points) on 16 vCPUs (Intel Xeon).", "r²SCAN+SOC single point with band energies (12 atoms, 3×3×3 k-mesh, with a search for the band edges over many further k-points): 16 s on 16 vCPUs (Intel Xeon).", "Together these used 13 vCPU-minutes."]}}